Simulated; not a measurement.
{"formula": "FeAs3O9", "space_group": "Cc", "property": "Bader charges", "method": {"name": "r²SCAN+U (U = 2.5 eV on Fe), with Bader's analysis of the density", "program": "our DFT code", "known_error": "In our tests on over 100 crystals, our DFT code's and VASP's mean charges of an element differed by 0.01 e in the median, and by about 0.3 e at most, in perchlorates, where our DFT code's match a calculation with all the electrons."}, "notes": ["A Bader charge is not an oxidation state: in a salt it's usually smaller, and in an alloy it also counts how the atoms share the space.", "Our own script averages the atoms' charges, and gives any maximum of the density on a bond between two like atoms of a non-metal or metalloid to those atoms.", "The remaining notes are on the crystal's structure and ground state.", "In our tests on oxides, the gap in r²SCAN with a U missed measured ones by 0.5 eV on average, and was about as often too wide as too narrow.", "r²SCAN+U can choose the wrong magnetic order, or give one to a crystal that really has none."], "structure": {"cell": {"a": 13.671, "b": 6.713, "c": 9.796, "beta": 127.26}, "sites": [["Fe", "4a", 0, 0.2339, 0], ["As", "4a", 0.132, 0.105, 0.8184], ["As", "4a", 0.2386, 0.454, 0.724], ["As", "4a", 0.3665, 0.0793, 0.6778], ["O", "4a", 0.0164, 0.1055, 0.829], ["O", "4a", 0.1256, 0.0507, 0.1839], ["O", "4a", 0.1426, 0.345, 0.7632], ["O", "4a", 0.1506, 0.3857, 0.0702], ["O", "4a", 0.2601, 0.2688, 0.6186], ["O", "4a", 0.2785, 0.0911, 0.0129], ["O", "4a", 0.3644, 0.4708, 0.4084], ["O", "4a", 0.4031, 0.029, 0.3538], ["O", "4a", 0.4758, 0.1673, 0.6714]], "relaxed_in": "r²SCAN+U (U = 2.5 eV on Fe)", "starting_structure": "a calculated one from the Alexandria database"}, "values": {"mean_charges_e": {"Fe": 2.07, "As": 2.88, "O": -1.19}, "mean_basin_volumes_Å3": {"Fe": 7.6, "As": 8.0, "O": 16.2}}, "ground_state": {"method": "r²SCAN+U", "program": "our DFT code", "energy_above_hull_meV_per_atom": 23, "magnetic_order": "antiferromagnetic"}, "run_times": {"this_property": ["Our DFT code, r²SCAN+U single point with Bader charges (26 atoms, 120 k-points, spin-polarised): 1.8 min on 16 vCPUs (AMD EPYC)."]}}